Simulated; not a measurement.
{"formula": "FeGa3", "space_group": "P4_2/mnm", "property": "surface energy and band edges", "of": {"face": "(1 0 0)", "terminations": ["2 Ga, with FeGa2 at 0.96 Å beneath it as cut", "FeGa2, with FeGa2 at 1.16 Å beneath it as cut"]}, "method": {"name": "r²SCAN on a slab, with HSE06 for the band edges that are marked so", "program": "dft", "known_error": "In our tests on ten faces, ionisation energies were on average 0.4 eV off in HSE06 and 0.8 in r²SCAN, and up to 1.1 and 1.7 too low (MgO), and seven faces' affinities 0.3 and 0.4 eV off on average, and up to 0.9 and 1.2; the surface energy is untested."}, "notes": ["The slab has no spin, so any moment that Fe would take up at the face is left out.", "The band edges given are the crystal's own.", "The surface stress is rough: in our test on one face of a metal, it went from 0.8 to 1.9 N/m with the mesh and the thickness.", "The cut breaks 24.9 Ga–Ga (2.72 to 2.90 Å), 14.9 Fe–Ga (2.33 to 2.47 Å) and 2.5 Fe–Fe (2.75 Å) bonds per nm², for the two new faces together.", "The slab's two sides differ, so its energy and stress are their means, and any pair of numbers is in the order of the terminations.", "The slab is bare and stoichiometric. A learned potential (PET-OMat) chose its cut and starting positions, from which r²SCAN relaxed it, with its middle held. A reconstruction may have been missed.", "The remaining notes are on the crystal's structure and ground state.", "In an intermetallic compound, boride, carbide or silicide of a transition metal, the gap in r²SCAN can be too wide as well as too narrow."], "caution": "Some of these results are doubtful; see the notes after them.", "values": {"mean_surface_energy_J_per_m2": 1.64, "ionisation_energy_eV": [4.58, 4.77], "electron_affinity_eV": [3.97, 4.16], "ionisation_energy_hse06_eV": [4.67, 4.82], "electron_affinity_hse06_eV": [3.7, 3.85], "work_function_eV": [4.25, 4.44], "mean_tensile_surface_stress_averaged_over_directions_N_per_m": 1.7, "outer_atoms_move_out_from_slab_middle_A": [{"Ga": {"least": -0.36, "greatest": 0.59}}, {"Fe": -0.05, "Ga": -0.07}]}, "structure": {"cell": {"a": 6.185, "c": 6.495}, "sites": [["Fe", "4f", 0.157, 0.157, 0], ["Ga", "4c", 0, 0.5, 0], ["Ga", "8j", 0.3447, 0.3447, 0.2637]], "relaxed_in": "r²SCAN", "starting_structure": "a measured one from the Crystallography Open Database", "slab": {"atoms": 96, "thickness_A": 18.6, "surface_cell": {"a": 6.19, "b": 12.99, "gamma": 90.0}}}, "ground_state": {"method": "r²SCAN", "program": "dft", "energy_above_hull_meV_per_atom": 0, "magnetic_order": "none"}, "notes_on_the_results": {"notes": ["Relaxing forms new Fe–Ga bonds of 2.48 Å in place of severed ones, and doubles the face's cell.", "It moves Ga atoms by up to 1.6 Å, so the values are of a face that has rearranged, and may no longer end as it was cut.", "The slab has no gap, because its faces have states of their own or charge passes between them. Moments or a larger reconstruction could open a gap and lower the energy.", "HSE06 was run on a mesh that is coarse for a slab with no gap, so its band edges are less sure.", "Another cut of this face gives 1.65 J/m²."]}, "run_times": {"this_property": ["The learned potential PET-OMat, first guess at the structure, which DFT may not use (16 atoms): 9 s on 4 vCPUs (Intel Xeon).", "The learned potential PET-OMat, screening and relaxations of candidate slabs, 3 runs (at most 128 atoms): from 57 s (1 face) to 10 min (13 faces) on 16 vCPUs, summing to 13 min.", "r²SCAN single point, 26 runs: from 24 s (32 atoms, 90 k-points) to 71 min (96 atoms, 49 k-points, cell with vacuum) on 16 vCPUs, summing to 5.0 h.", "r²SCAN single point, 2 runs (16 atoms): 10 s (150 k-points) and 42 s (160 k-points) on 4 vCPUs (AMD EPYC).", "r²SCAN single point, 4 runs (cell with vacuum): from 14 min (96 atoms, 45 k-points) to 2.3 h (160 atoms, 28 k-points) on 32 vCPUs (AMD EPYC), summing to 3.4 h.", "r²SCAN relaxation in a fixed cell, 14 runs (cell with vacuum): from 13 min (48 atoms, 25 k-points, 6 steps) to 1.9 h (96 atoms, 18 k-points, 6 steps) on 16 vCPUs, summing to 9.0 h.", "r²SCAN relaxation in a fixed cell (160 atoms, 15 k-points, cell with vacuum, 6 steps): 64 min on 32 vCPUs (AMD EPYC).", "HSE06 single point with band energies (16 atoms, 54 k-points, bands at 3 k-points): 81 s on 16 vCPUs (AMD EPYC).", "r²SCAN single point with band energies, 2 runs (16 atoms, bands at 1 k-point): 8 s (54 k-points) and 11 s (5×5×5 k-mesh) on 4 vCPUs (AMD EPYC).", "r²SCAN single point with band energies (160 atoms, 28 k-points, bands at 14 k-points, cell with vacuum): 2.4 h on 32 vCPUs (AMD EPYC).", "HSE06 single point (48 atoms, 9 k-points, cell with vacuum): 2.0 h on 16 vCPUs (AMD EPYC).", "HSE06 single point, 3 runs (64 atoms, cell with vacuum): from 90 min (9 k-points) to 2.8 h (8 k-points) on 32 vCPUs (AMD EPYC), summing to 6.8 h.", "HSE06 single point, with its SCF unconverged (64 atoms, 8 k-points, cell with vacuum): 26 min on 32 vCPUs (AMD EPYC).", "Together these used 712 vCPU-hours.", "These runs were for 6 cuts of its faces together."]}}